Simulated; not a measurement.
{"formula": "Y3Rh4In", "space_group": "P4/mmm", "property": "Bader charges", "method": {"name": "r²SCAN, with Bader's analysis of the density", "program": "our DFT code", "known_error": "In our tests on over 100 crystals, our DFT code's and VASP's mean charges of an element differed by 0.01 e in the median, and by about 0.3 e at most, in perchlorates, where our DFT code's match a calculation with all the electrons."}, "notes": ["Sites are numbered by element in the order of the structure's list, and are given only where an element's atoms differ by 0.05 e or more.", "A Bader charge is not an oxidation state: in a salt it's usually smaller, and in an alloy it also counts how the atoms share the space.", "Our own script averages the atoms' charges, and gives any maximum of the density on a bond between two like atoms of a non-metal or metalloid to those atoms.", "Electrons between the atoms, as in an electride, count as an atom's unless the density has a maximum there."], "structure": {"cell": {"a": 4.73, "c": 6.766}, "sites": [["Y", "1a", 0, 0, 0], ["Y", "1b", 0, 0, 0.5], ["Y", "1c", 0.5, 0.5, 0], ["Rh", "4i", 0, 0.5, 0.2535], ["In", "1d", 0.5, 0.5, 0.5]], "relaxed_in": "r²SCAN", "starting_structure": "a calculated one from the Alexandria database"}, "values": {"mean_charges_e": {"Y": 1.61, "Rh": -1.3, "In": 0.35}, "charges_of_unlike_sites_e": {"Y1": 1.58, "Y2": 1.65, "Y3": 1.61}, "mean_basin_volumes_Å3": {"Y": 14.0, "Rh": 22.8, "In": 18.0}}, "ground_state": {"method": "r²SCAN", "program": "our DFT code", "energy_above_hull_meV_per_atom": 23, "magnetic_order": "none"}, "notes_on_the_results": {"notes": ["The remaining notes are on the crystal's structure and ground state.", "Another structure of this formula, one built by analogy with a form of Y₃MgRh₄, in space group R-3m, lies 6 meV per atom below the crystal."]}, "run_times": {"this_property": ["Our DFT code, r²SCAN single point with Bader charges (8 atoms, 576 k-points): 29 s on 4 vCPUs (Intel Xeon)."]}}